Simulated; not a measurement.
{"formula": "Mg4RhPd2", "space_group": "Cmmm", "property": "orbital make-up of the electronic states", "method": {"name": "r²SCAN, with Löwdin's projections of the states", "program": "our DFT code", "known_error": "In our tests on 61 crystals, our DFT code and VASP agreed within 0.05 eV on a centre and 1 point on a share nine times in ten, but another choice of orbitals often changes a share by 10 to 60% of itself, and typically moves a centre by 0.1 eV, or by 0.3 for an early metal's d and 0.7 for a metal's p."}, "notes": ["Our DFT code projects the states on free atoms' orbitals, made orthogonal by Löwdin's method, and our own script averages over energy, so counts and shares are approximate.", "A shell's centre is the mean energy of the middle 80% of its filled states, over all its element's atoms, and its marks are the means around their 10% and 90% points. Its count includes its share of the bonds, so a formally empty shell has one too.", "Energies are from the Fermi level, and states are counted down to −12 eV. A shell may have gaps between its marks, so its centre is a mean and needn't be a level. Weight in a distant band can pull a mark far out, and the centre too.", "Densities of states are of both spins, and are converged to about 5%, except beside narrow peaks and in dips. Those at the Fermi level are averaged over about 0.1 eV, so beside a steep edge they take in its tail."], "caution": "Some of these results are doubtful; see the notes after them.", "values": {"filled_shells": {"Rh 4d": {"electrons_per_atom": 9.0, "centre_eV": -1.8, "lower_mark_eV": -3.6, "upper_mark_eV": -1.0}, "Pd 4d": {"electrons_per_atom": 9.7, "centre_eV": -3.33, "lower_mark_eV": -4.3, "upper_mark_eV": -2.0}}, "states_at_the_fermi_level_per_eV_per_atom": 0.34, "mean_states_per_eV_per_atom_in_ranges_from_the_fermi_level": {"−1.5 to 0 eV": 0.53, "−0.3 to 0 eV": 0.31, "0 to 0.3 eV": 0.37, "0 to 1.5 eV": 0.36}, "shares_at_the_fermi_level_percent": {"Rh 4d": 20, "Pd 4d": 11, "the rest": 68}, "states_at_the_fermi_level_per_eV_per_atom_of_its_element": {"Rh 4d": 0.49, "Pd 4d": 0.13}}, "structure": {"cell": {"a": 6.202, "b": 8.839, "c": 4.445}, "sites": [["Mg", "4e", 0.25, 0.25, 0], ["Mg", "4h", 0.257, 0, 0.5], ["Rh", "2a", 0, 0, 0], ["Pd", "4j", 0, 0.2397, 0.5]], "relaxed_in": "r²SCAN", "starting_structure": "a calculated one from the Alexandria database"}, "ground_state": {"method": "r²SCAN", "program": "our DFT code", "energy_above_hull_meV_per_atom": 72, "magnetic_order": "none"}, "notes_on_the_results": {"notes": ["Within 1.5 eV of the Fermi level the density of states, per eV and atom and averaged over about 0.1 eV, is highest (1.42) at the lower end of that range. Within 1.5 eV of the Fermi level it is lowest (0.28) at −0.45 eV.", "The rest of the states lies in shells that aren't named, such as most elements' outer s, or in no orbital, as between the atoms. At the Fermi level it is so large that the named shells are a poor description. Most metals' empty p shells aren't projected on, so their neighbours' counts and shares take in part of that weight."]}, "run_times": {"this_property": ["Our DFT code, r²SCAN single point with density of states (7 atoms, 392 k-points, 2,535-point k-mesh for the density of states): 12 s on 16 vCPUs (AMD EPYC)."]}}